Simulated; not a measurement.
{"material": "amorphous Si₈₁Zr₁₂B₇ oxynitride with 6% N", "family": "silicate glasses and oxynitrides", "design": {"base": "Si", "second": "Zr", "second_percent": 12, "third": "B", "third_percent": 7, "fourth": null, "fourth_percent": 0, "nitrogen": 6}, "nominal_atomic_percent": {"B": 2.41, "N": 3.94, "O": 61.67, "Si": 27.86, "Zr": 4.13}, "method": "One cell of this glass, which learned potentials quenched from the melt and DFT then relaxed. One cell's values scatter about the glass's. Springs kept the hot anions from pairing. So fast a quench leaves more disorder than a real glass has, and the composition may really crystallise or unmix. VASP then calculated the cells in r²SCAN+rVV10 at one k-point, without spin. A cell counts as relaxed if no force is over 0.15 eV/Å. A learned potential proposes how the ions follow a strain or a field, and directions in which it slides are pinned. That can leave one cell's modulus a fifth too high. The moduli are Voigt's averages, an upper bound. Neighbours are counted within 1.32 times the cation's usual distance to its three nearest anions, and their means are over the cations. The mean bond length averages each kind of bond's median. The formation energy is from the elements' crystals and molecules, whose runs had their own cutoff and k-meshes, with no correction. The electrons' responses are plain r²SCAN's. The spectrum is of independent electrons on a finer mesh, with the empty bands raised by HSE06's shift. Tauc's line is fitted where α is 30,000 to 200,000 per cm, and no gap is given where it ends well below the cells' lowest transitions. The index is at 633 nm, from ε∞ in a finite field, with that spectrum's dispersion.", "check_against_measurements": {"summary": "Against measurements on dense films and bulk glasses of oxides and oxynitrides, this method's mean error, and its root-mean-square error in a change, were: density 1% low and 5% (45 cases); Young's modulus 18% low and 21% (29 cases); index 1% high and 3% (34 cases); dielectric constant κ 3% low and 37% (76 cases); Tauc gap 13% low and 23% (31 cases, and 1 with no value). Over amorphous materials of all sorts, they were 1% high and 2% for 50 bond lengths, and 1% high and 13% for 53 coordination numbers. No formation energy or thermal conductivity was compared.", "properties": {"density": {"bar": "met", "least_change_taken_as_resolved": "12%"}, "Young's modulus": {"bar": "missed, with an error in a change of 21% (23% among films), against a bar of 11% and 64% for predicting no change", "least_change_taken_as_resolved": "26%"}, "refractive index": {"bar": "missed, with an error in a change of 4.1% among films, against a bar of 3.5% and 19% for predicting no change", "least_change_taken_as_resolved": "7%"}, "dielectric constant κ": {"bar": "missed, with an error in a change of 37% (45% among films), against a bar of 15% and 90% for predicting no change", "least_change_taken_as_resolved": "57%"}, "Tauc gap": {"bar": "missed, with an error in a change of 23%, against a bar of 9% and 39% for predicting no change", "least_change_taken_as_resolved": "26%"}, "mean bond length": {"bar": "missed, with an error in a change of 2.7% among films, against a bar of 2% and 22% for predicting no change", "least_change_taken_as_resolved": "4%"}, "mean coordination number": {"bar": "missed, with an error in a change of 13% (15% among films), against a bar of 10% and 69% for predicting no change", "least_change_taken_as_resolved": "17%"}}}, "atoms_in_the_cell": {"B": 2, "N": 4, "O": 61, "Si": 28, "Zr": 4}, "density_g_per_cm3": 2.57, "youngs_modulus_gpa": 75.31, "mean_coordination": 4.029, "mean_bond_length_angstrom": 1.671, "formation_energy_ev_per_atom": -2.869, "static_dielectric_constant": 4.928, "refractive_index": 1.565, "tauc_gap_ev": 5.507, "bulk_modulus_gpa": 51.6, "shear_modulus_gpa": 29.962, "electronic_dielectric_constant": 2.411, "hse06_gap_between_levels_at_gamma_ev": 4.885, "failures": [], "structure_from_the_learned_potential": {"cubic_cell_side_angstrom": 11.267, "positions_angstrom": {"B": [[10.704, 11.221, 4.439], [7.0, 7.584, 9.339]], "N": [[2.036, 5.408, 8.006], [7.084, 4.484, 11.059], [2.811, 3.167, 8.429], [1.608, 4.628, 10.656]], "O": [[0.163, 11.158, 3.27], [0.564, 2.262, 0.68], [2.837, 5.923, 4.126], [8.403, 2.606, 9.709], [1.252, 4.087, 3.057], [11.008, 6.959, 9.226], [5.56, 2.228, 3.737], [4.923, 0.098, 9.8], [4.612, 7.803, 4.137], [9.838, 9.325, 9.021], [10.152, 8.179, 0.042], [0.404, 5.736, 5.059], [2.819, 7.447, 9.126], [6.871, 10.077, 0.792], [4.417, 4.682, 6.885], [7.044, 4.763, 7.305], [1.979, 8.394, 4.452], [9.614, 0.774, 4.446], [4.341, 4.951, 9.855], [11.046, 10.43, 5.487], [0.058, 8.776, 2.226], [5.973, 6.8, 6.141], [7.176, 8.906, 9.601], [1.05, 9.126, 10.019], [9.19, 5.362, 4.237], [8.416, 0.968, 0.409], [0.959, 7.923, 7.124], [9.317, 10.366, 1.932], [6.01, 4.524, 4.885], [7.154, 0.63, 2.598], [9.416, 1.634, 6.892], [7.278, 0.471, 5.79], [7.16, 4.035, 2.64], [7.964, 2.755, 4.877], [3.537, 9.121, 11.133], [2.221, 3.87, 5.614], [5.183, 5.194, 1.03], [3.332, 0.811, 7.657], [9.547, 5.7, 6.786], [4.629, 0.291, 1.842], [7.989, 9.694, 7.215], [9.739, 7.852, 4.732], [0.859, 1.604, 7.235], [10.446, 0.981, 9.998], [10.834, 3.489, 8.293], [5.468, 10.584, 7.322], [8.094, 0.034, 9.253], [3.303, 7.222, 6.396], [0.398, 10.954, 0.641], [7.733, 7.101, 8.284], [6.398, 9.31, 5.221], [7.243, 7.206, 3.903], [5.735, 2.49, 1.162], [0.189, 6.205, 1.379], [8.916, 5.084, 9.167], [10.029, 4.269, 11.142], [1.698, 1.042, 9.816], [6.111, 6.861, 10.092], [9.186, 7.141, 2.23], [3.237, 9.796, 8.598], [10.65, 3.491, 5.705]], "Si": [[3.18, 7.377, 4.761], [7.963, 11.078, 1.447], [0.496, 1.014, 10.948], [2.873, 4.209, 7.052], [5.632, 5.442, 10.718], [8.571, 4.053, 10.39], [5.815, 5.199, 6.318], [10.866, 8.416, 9.876], [6.069, 7.784, 4.841], [8.284, 5.667, 7.798], [4.29, 10.985, 8.344], [8.571, 1.39, 5.514], [6.71, 3.352, 4.064], [10.568, 7.524, 1.469], [2.254, 7.083, 7.639], [8.829, 6.917, 3.782], [6.76, 10.343, 6.393], [10.784, 2.51, 7.035], [10.955, 10.348, 1.96], [2.794, 4.559, 9.476], [5.711, 1.369, 2.365], [2.103, 1.631, 8.33], [2.642, 8.905, 9.802], [10.225, 5.035, 5.442], [6.321, 4.002, 1.26], [1.672, 4.843, 4.4], [8.856, 1.131, 10.139], [8.316, 9.781, 8.784]], "Zr": [[4.994, 10.426, 0.249], [11.244, 5.045, 9.387], [0.242, 8.522, 5.378], [0.59, 4.216, 1.14]]}}, "structure_relaxed_by_dft": {"cubic_cell_side_angstrom": 11.253, "positions_angstrom": {"B": [[10.703, 11.237, 4.419], [6.98, 7.586, 9.326]], "N": [[2.012, 5.391, 8.004], [7.076, 4.496, 11.055], [2.796, 3.149, 8.426], [1.596, 4.623, 10.654]], "O": [[0.182, 11.172, 3.249], [0.567, 2.244, 0.659], [2.842, 5.889, 4.11], [8.388, 2.618, 9.696], [1.223, 4.051, 3.074], [10.982, 6.962, 9.196], [5.533, 2.239, 3.739], [4.921, 0.111, 9.787], [4.604, 7.78, 4.135], [9.815, 9.338, 9.033], [10.155, 8.168, 0.046], [0.415, 5.726, 5.068], [2.822, 7.43, 9.108], [6.878, 10.074, 0.796], [4.408, 4.677, 6.899], [7.037, 4.762, 7.317], [1.962, 8.359, 4.426], [9.624, 0.823, 4.43], [4.334, 4.934, 9.844], [11.032, 10.429, 5.463], [0.06, 8.764, 2.241], [5.965, 6.802, 6.155], [7.144, 8.913, 9.586], [1.055, 9.121, 9.982], [9.185, 5.341, 4.226], [8.426, 0.98, 0.415], [0.955, 7.921, 7.113], [9.31, 10.359, 1.952], [5.998, 4.538, 4.891], [7.151, 0.658, 2.599], [9.393, 1.629, 6.892], [7.279, 0.46, 5.751], [7.149, 4.04, 2.646], [7.94, 2.77, 4.889], [3.535, 9.102, 11.118], [2.219, 3.847, 5.617], [5.168, 5.205, 1.036], [3.337, 0.801, 7.629], [9.54, 5.694, 6.778], [4.62, 0.294, 1.836], [7.993, 9.68, 7.199], [9.721, 7.832, 4.723], [0.857, 1.585, 7.216], [10.427, 0.978, 9.961], [10.822, 3.476, 8.287], [5.481, 10.563, 7.311], [8.06, 0.053, 9.236], [3.29, 7.186, 6.38], [0.393, 10.919, 0.62], [7.74, 7.103, 8.288], [6.4, 9.29, 5.199], [7.226, 7.168, 3.897], [5.721, 2.5, 1.162], [0.203, 6.193, 1.389], [8.922, 5.082, 9.163], [10.014, 4.264, 11.15], [1.7, 1.004, 9.789], [6.085, 6.857, 10.066], [9.174, 7.129, 2.22], [3.254, 9.772, 8.575], [10.634, 3.478, 5.699]], "Si": [[3.168, 7.347, 4.745], [7.963, 11.079, 1.458], [0.493, 0.993, 10.912], [2.865, 4.193, 7.056], [5.619, 5.443, 10.706], [8.562, 4.058, 10.389], [5.804, 5.198, 6.332], [10.852, 8.415, 9.859], [6.061, 7.762, 4.837], [8.283, 5.669, 7.798], [4.301, 10.971, 8.325], [8.559, 1.4, 5.501], [6.688, 3.36, 4.067], [10.565, 7.512, 1.474], [2.24, 7.063, 7.627], [8.814, 6.893, 3.77], [6.764, 10.324, 6.368], [10.768, 2.494, 7.03], [10.948, 10.337, 1.959], [2.787, 4.535, 9.483], [5.696, 1.377, 2.366], [2.103, 1.611, 8.309], [2.649, 8.89, 9.78], [10.218, 5.024, 5.435], [6.307, 4.014, 1.266], [1.672, 4.817, 4.401], [8.838, 1.141, 10.12], [8.294, 9.785, 8.773]], "Zr": [[4.998, 10.406, 0.248], [11.233, 5.047, 9.367], [0.236, 8.518, 5.365], [0.574, 4.193, 1.148]]}}, "run_times": ["melt and quench on the learned potential PET-MAD-S 1.6 (with VASP's single points, to correct its pressure), 6 runs (96 to 99 atoms): 7,185 to 7,681 s each on 4 vCPUs (AMD EPYC).", "r²SCAN+rVV10 relaxation in VASP, 6 runs (96 to 99 atoms): 274 to 781 s each on 16 vCPUs (AMD EPYC).", "r²SCAN response to a field in VASP, 4 runs (96 to 99 atoms): 1,645 to 2,096 s each on 16 vCPUs (AMD EPYC).", "r²SCAN+rVV10 force constants in VASP, 4 runs (96 to 99 atoms): 411 to 1,701 s each on 16 vCPUs (AMD EPYC, Intel Xeon).", "r²SCAN+rVV10 elastic constants in VASP, 5 runs (96 to 99 atoms): 1,044 to 2,715 s each on 16 vCPUs (AMD EPYC).", "HSE06 levels in VASP, 4 runs (96 to 99 atoms): 157 to 325 s each on 16 vCPUs (AMD EPYC).", "r²SCAN optical spectrum in VASP, 4 runs (96 to 99 atoms): 441 to 871 s each on 16 vCPUs (AMD EPYC, Intel Xeon).", "r²SCAN response to a field in VASP (again, by damped steps, as the Born charges had missed their sum rule) (99 atoms): 2,972 s on 16 vCPUs (AMD EPYC).", "r²SCAN+rVV10 elastic constants in VASP, with no result: 1,237 s on 16 vCPUs (AMD EPYC)."]}